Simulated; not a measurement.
{"formula": "TbS2", "space_group": "P2_1/c", "property": "Seebeck coefficient against doping and temperature", "of": {"carriers": "holes"}, "method": {"name": "Boltzmann equation at a constant relaxation time, on r²SCAN's bands with spin–orbit coupling", "program": "VASP 6.6.1 and BoltzTraP2 26.3.1", "known_error": "In our tests on 18 doped crystals with gaps under 1 eV in r²SCAN, it missed 76 measured coefficients by 24 μV/K in the median, and nine in ten by under 100."}, "notes": ["The bands are VASP's, with its own PAW files, since our DFT code can't give spin–orbit coupling with the PAW files that we made to hold 4f in the core. So their gap without the coupling can differ from the ground state's.", "BoltzTraP2 interpolated the bands from 760 k-points that symmetry leaves distinct, and misses further points near the edges by about 3 meV.", "Each mass is that of one parabolic band with as many holes and the same conductivity or Seebeck coefficient. Those are of the holes alone, and count the undoped crystal's own among them.", "While one sign of carrier conducts, the coefficient depends on how the relaxation time changes with energy, and not on its length. The second set of values has scattering in proportion to the density of states, which in doped crystals missed measurements by more, nearly always falling short, and sometimes had the wrong sign.", "The highest power factor is sought among the dopings of 10¹⁷ to 10²¹ per cm³ that give the coefficient the carriers' own sign, and leave the Fermi level within 0.5 eV of the gap.", "Doping only moves the Fermi level in the static crystal's bands, which is crude at 10²¹ per cm³. Phonon drag and polarons are left out, and whether the crystal can be so doped or so heated isn't calculated.", "The remaining notes are on the crystal's structure and ground state.", "Tb is calculated as trivalent, with its 4f electrons held in the core, so their moment and levels are left out. Its PAW file is pslibrary's, regenerated with an added f projector that was set by agreement with VASP."], "caution": "Some of these results are doubtful; see the notes after them.", "structure": {"cell": {"a": 7.911, "b": 3.918, "c": 7.863, "beta": 90.13}, "sites": [["Tb", "4e", 0.2249, 0.2116, 0.3709], ["S", "4e", 0.1315, 0.7385, 0.1256], ["S", "4e", 0.4967, 0.6604, 0.3897]], "relaxed_in": "r²SCAN", "starting_structure": "a calculated one from the Materials Project"}, "values": {"net_doping_per_cm3": [1e+18, 1e+19, 1e+20, 1e+21], "seebeck_coefficient_microvolt_per_K": {"300 K": [579, 381, 188, 32], "600 K": [624, 444, 247, 63], "900 K": [227, 451, 280, 88]}, "seebeck_coefficient_with_scattering_by_density_of_states_microvolt_per_K": {"300 K": [544, 348, 170, 27], "600 K": [482, 428, 235, 55], "900 K": [-245, 303, 267, 77]}, "seebeck_coefficient_by_axis_microvolt_per_K": {"best conducting": {"300 K": [578, 380, 186, 31], "600 K": [630, 444, 246, 60], "900 K": [342, 459, 278, 84]}, "second": {"300 K": [581, 384, 191, 34], "600 K": [624, 447, 249, 69], "900 K": [190, 452, 285, 97]}, "third": {"300 K": [524, 326, 136, 38], "600 K": [133, 388, 200, 78], "900 K": [-454, -110, 249, 141]}}, "conductivity_over_relaxation_time_1e18_per_ohm_m_s": {"300 K": [0.076, 0.76, 7.6, 70], "600 K": [0.077, 0.75, 7.5, 68], "900 K": [0.24, 0.76, 7.2, 66]}, "conductivity_over_relaxation_time_by_axis_1e18_per_ohm_m_s": {"best conducting": {"300 K": [0.15, 1.5, 15, 140], "600 K": [0.15, 1.5, 15, 140], "900 K": [0.41, 1.5, 14, 130]}, "second": {"300 K": [0.072, 0.72, 7.3, 69], "600 K": [0.075, 0.73, 7.3, 69], "900 K": [0.25, 0.75, 7.1, 68]}, "third": {"300 K": [0.002, 0.02, 0.16, 0.63], "600 K": [0.0019, 0.013, 0.11, 0.67], "900 K": [0.056, 0.022, 0.097, 0.77]}}, "undoped_seebeck_coefficient_microvolt_per_K": {"600 K": 100, "900 K": 86}, "undoped_seebeck_coefficient_with_scattering_by_density_of_states_microvolt_per_K": {"600 K": -458, "900 K": -302}, "undoped_seebeck_coefficient_by_axis_microvolt_per_K": {"best conducting": {"600 K": 286, "900 K": 224}, "second": {"600 K": 41, "900 K": 44}, "third": {"600 K": -608, "900 K": -447}}, "undoped_conductivity_over_relaxation_time_1e18_per_ohm_m_s": {"600 K": 0.017, "900 K": 0.23}, "undoped_conductivity_over_relaxation_time_by_axis_1e18_per_ohm_m_s": {"best conducting": {"600 K": 0.027, "900 K": 0.36}, "second": {"600 K": 0.018, "900 K": 0.24}, "third": {"600 K": 0.0056, "900 K": 0.075}}, "undoped_carriers_of_each_sign_per_cm3": {"600 K": 1.1e+17, "900 K": 1.6e+18}, "fermi_level_below_the_valence_band_top_eV": {"300 K": [-0.11, -0.05, 0.02, 0.22], "600 K": [-0.27, -0.15, -0.02, 0.22], "900 K": [-0.38, -0.26, -0.07, 0.21]}, "conductivity_mass_in_electron_masses": {"300 K": [0.37, 0.37, 0.37, 0.4], "600 K": [0.38, 0.38, 0.38, 0.41], "900 K": [0.39, 0.39, 0.39, 0.43]}, "seebeck_mass_in_electron_masses": {"300 K": [1.9, 1.9, 1.9, 1.1], "600 K": [1.6, 1.6, 1.5, 1.1], "900 K": [1.4, 1.4, 1.3, 1.0]}, "highest_power_factor_over_relaxation_time_1e10_W_per_m_K2_s": {"300 K": 28, "600 K": 53, "900 K": 74}, "doping_at_that_power_factor_per_cm3": {"300 K": 1e+20, "600 K": 2e+20, "900 K": 3e+20}, "seebeck_coefficient_at_that_power_factor_microvolt_per_K": {"300 K": 160, "600 K": 172, "900 K": 175}, "gap_of_these_bands_eV": 0.64}, "ground_state": {"method": "r²SCAN", "program": "our DFT code", "energy_above_hull_meV_per_atom": 0, "magnetic_order_without_4f_moments": "none"}, "notes_on_the_results": {"notes": ["The undoped crystal's own electrons and holes change the coefficient by 10 μV/K or more up to 10¹⁸ per cm³ at 600 K and up to 10¹⁹ at 900 K, and the second set's often at heavier doping and lower temperature too. Those values hang on the gap, and on giving electrons and holes the same relaxation time. r²SCAN usually makes a gap too narrow. In our DFT code and without spin–orbit coupling, HSE06 gives these bands a gap of 1.06 eV.", "The bands have a gap of 0.64 eV, against a gap of 0.65 eV without spin–orbit coupling. The 4f electrons of Tb are held in the core. That leaves out their moments, which would scatter the carriers, and their levels, which may lie in the gap and trap them.", "Within 0.3 eV of their top, the valence bands have maxima at the zone-boundary point k = (0.5, 0.5, −0.5) (one valley, shared by 2 bands). Here k is in the reciprocal axes of the conventional cell. Valleys with a barrier of under 15 meV between them count as one.", "The undoped values hang on the gap, and the coefficient above all on the assumption that electrons and holes have the same relaxation time. At 600 and 900 K the two sets disagree even in its sign, so the bands alone don't settle it. At 300 K the gap is too wide for the sums to give them.", "The values without an axis are for grains of all orientations side by side. In so low a symmetry the axes are the conductivity's principal ones, which are found anew at each doping and temperature. It can conduct under 5% as well along the third as it does at best, so the coefficient there is of little use, and a few carriers of the other sign can set it.", "The remaining notes are on the crystal's structure and ground state.", "At its size, the gap in r²SCAN is typically 20 to 40% too narrow, by our tests, and can be under half the real one."]}, "run_times": {"this_property": ["VASP, r²SCAN single point, 2 runs (12 atoms): 35 s (24 k-points, light settings) and 2.0 min (80 k-points) on 4 vCPUs (AMD EPYC).", "VASP, r²SCAN single point with band energies (12 atoms, 80 k-points, bands at 235 k-points): 6.0 min on 16 vCPUs (AMD EPYC).", "VASP, r²SCAN+SOC single point with band energies, 4 runs (12 atoms, 72 k-points): from 13 min (bands at 52 k-points) to 73 min (bands at 221 k-points) on 16 vCPUs (AMD EPYC), summing to 2.6 h.", "BoltzTraP2, band interpolation and Boltzmann transport (12 atoms, 5 bands, 760 irreducible k-points): 25 s on 4 vCPUs (Intel Xeon).", "BoltzTraP2, band interpolation and search for valleys (12 atoms, 5 bands, 760 irreducible k-points): 20 s on 4 vCPUs (Intel Xeon).", "Together these used 44 vCPU-hours."]}}